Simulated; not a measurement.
{"formula": "WPd12In3", "space_group": "P4/mmm", "property": "plasma frequency and Fermi velocity", "method": {"name": "r²SCAN", "program": "The DFT code and BoltzTraP2 26.3.1", "known_error": "In our tests on 28 metals, its plasma frequencies missed the measured ones by 13% in the median and were mostly too high, most of all in the magnets Fe and FeSn, at 1.7 and 2.6 times the measured."}, "notes": ["BoltzTraP2 interpolated the bands from 546 irreducible k-points. The sums over the Fermi surface are at 300 K, without spin–orbit coupling. The plasma frequency is Drude's, unscreened. All electrons are taken to have one mean free path λ, which isn't calculated. Correlations that make electrons heavier are left out."], "values": {"plasma_frequency_eV": 2.91, "rms_fermi_velocity_1e5_m_per_s": 3.56, "resistivity_times_mean_free_path_1e-16_ohm_m2": 23.4, "lowest_plasma_frequency_eV": 1.66, "highest_plasma_frequency_eV": 3.36, "resistivity_times_mean_free_path_along_best_axis_1e-16_ohm_m2": 17.7, "resistivity_times_mean_free_path_along_worst_axis_1e-16_ohm_m2": 65.7}, "structure": {"cell": {"a": 3.954, "c": 16.061}, "sites": [["W", "1a", 0, 0, 0], ["Pd", "1c", 0.5, 0.5, 0], ["Pd", "1d", 0.5, 0.5, 0.5], ["Pd", "2h", 0.5, 0.5, 0.2431], ["Pd", "4i", 0, 0.5, 0.1153], ["Pd", "4i", 0, 0.5, 0.3732], ["In", "1b", 0, 0, 0.5], ["In", "2g", 0, 0, 0.2516]], "relaxed_in": "r²SCAN", "starting_structure": "a calculated one from the Alexandria database"}, "ground_state": {"method": "r²SCAN", "program": "dft", "energy_above_hull_meV_per_atom": 16, "magnetic_order": "none"}, "notes_on_the_results": {"notes": ["The plasma frequency is 3.36 eV in the ab plane and 1.66 along c, with a root mean square of 2.91. On their own k-mesh, these sums have 0.40 states per eV and atom at the Fermi level.", "The resistivity times λ is 17.7 × 10⁻¹⁶ Ω m² in the ab plane and 65.7 along c, with a harmonic mean of 23.4."]}, "run_times": {"this_property": ["r²SCAN single point with band energies, 7 runs (16 atoms, 196 k-points): from 12 s (bands at 44 k-points) to 51 s (bands at 546 k-points) on 16 vCPUs, summing to 3.2 min.", "BoltzTraP2, band interpolation and Boltzmann transport, 4 runs (16 atoms, 9 bands): from 3 s (44 irreducible k-points) to 5 s (546 irreducible k-points) on 4 vCPUs (AMD EPYC), summing to 15 s.", "Together these used 53 vCPU-minutes."]}}